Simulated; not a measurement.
{"formula": "Lu0.625Y0.375VO3", "space_group": "Pnma", "property": "random alloy", "of": {"alloy": "Lu1-xYxVO3", "x": 0.375}, "method": {"name": "r²SCAN+U (U = 1 eV on V) on a special quasirandom cell of 80 atoms, at 0 K and without the entropy of mixing; the gap is HSE06's without spin–orbit coupling, from that cell's highest filled level to its lowest empty one", "program": "The DFT code, and icet 4.0 for the arrangement", "known_error": "In our tests on seven magnetic oxides of Ti or V, HSE06's gap was 0.9 to 2.2 eV wider than the measured one."}, "notes": ["The gap is that of one small arrangement, whose outermost levels may lie on a few atoms, so it can differ in a larger cell.", "r²SCAN+U can choose the wrong magnetic order for an end member, or give one to a crystal that really has none."], "values": {"band_gap_eV": 2.45, "mixing_energy_meV_per_atom": 1.3, "interaction_parameter_eV_per_shared_site": 0.029, "formation_energy_eV_per_atom": -3.265, "net_spin_moment_μB_per_atom": 0.4, "mean_sizes_of_spin_moments_in_atomic_spheres_μB": {"V": 1.52}, "density_g_per_cm3": 7.25, "volume_Å3_per_atom": 11.08, "volume_above_vegards_law_percent": 0.0}, "structure": {"cell": {"a": 5.653, "b": 7.5, "c": 5.225}, "sites": [[{"Lu": 0.625, "Y": 0.375}, "4c", 0.0727, 0.25, 0.4792], ["V", "4a", 0, 0, 0], ["O", "4c", 0.4519, 0.25, 0.6212], ["O", "8d", 0.1874, 0.56, 0.6927]], "relaxed_in": "r²SCAN+U", "starting_structure": "one between the relaxed LuVO3 and YVO3, both begun in the structure of LuVO3, which is a calculated one from the Materials Project"}, "ground_state": {"method": "r²SCAN+U", "program": "dft", "energy_above_hull_meV_per_atom": 1}, "notes_on_the_results": {"notes": ["The cell's spins were started in the ferromagnetic order that was found for LuVO3, but any on Y as they lie in YVO3, with its ions' orbitals filled as in the end members. No other start was tried, so a lower state may exist, and a real alloy's spins may be disordered. The mixing energy is taken from each end member's own lowest state, which for YVO3 is ferromagnetic.", "The structure is the supercell's average, in LuVO3's symmetry, and the atoms lie up to 0.04 Å from its sites. A learned potential took the relaxation's first steps, and DFT finished it.", "The formation energy is relative to hcp Lu (ferromagnetic in r²SCAN, unlike the real metal; the moments lower that metal by about 25 meV per Lu atom), hcp Y (ferromagnetic in r²SCAN, unlike the real metal; the moments lower that metal by about 40 meV per Y atom), V's fitted energy and O₂'s fitted energy."]}, "run_times": {"this_property": ["r²SCAN+U single point, 14 runs (20 atoms): from 8 s (24 k-points, spin-polarised, light settings) to 52 s (180 k-points, spin-polarised) on 4 vCPUs, summing to 6.1 min.", "r²SCAN+U single point, 17 runs (spin-polarised): from 15 s (20 atoms, 54 k-points, light settings) to 63 s (40 atoms, 96 k-points) on 16 vCPUs (AMD EPYC), summing to 8.3 min.", "r²SCAN+U search for the lowest filling of the orbitals, 4 runs (20 atoms, 18 k-points, spin-polarised, light settings): 44 s to 20 min each on 4 vCPUs, summing to 37 min.", "r²SCAN+U relaxation (20 atoms, 90 k-points, spin-polarised, 9 steps): 2.0 min on 4 vCPUs (AMD EPYC 9R45).", "r²SCAN+U relaxation, 2 runs (spin-polarised, 4 steps): 45 s (20 atoms, 192 k-points) and 65 s (40 atoms, 3×3×3 k-mesh) on 16 vCPUs (AMD EPYC).", "r²SCAN+U single point with band energies, 3 runs (20 atoms, 192 k-points, spin-polarised): from 30 s (bands at 7 k-points) to 2.5 min (bands at 74 k-points) on 4 vCPUs, summing to 4.3 min.", "The learned potential PET-OMat, first guess at the structure, which DFT may not use (20 atoms): 9 s on 4 vCPUs (Intel Xeon).", "r²SCAN+U single point, 10 runs (20 atoms): from 9 s (90 k-points, light settings) to 67 s (90 k-points, spin-polarised, light settings) on 4 vCPUs (AMD EPYC), summing to 6.9 min.", "r²SCAN+U single point, 24 runs (spin-polarised): from 17 s (20 atoms, 90 k-points, light settings) to 6.7 min (80 atoms, 48 k-points) on 16 vCPUs, summing to 29 min.", "r²SCAN+U relaxation, 4 runs (spin-polarised): from 31 s (20 atoms, 36 k-points, 8 steps) to 7.6 min (80 atoms, 3×3×3 k-mesh, 6 steps) on 16 vCPUs (AMD EPYC), summing to 10 min.", "r²SCAN+U single point with band energies, 5 runs (spin-polarised): from 15 s (20 atoms, 200 k-points, bands at 24 k-points) to 9.2 min (80 atoms, 48 k-points, bands at 31 k-points) on 16 vCPUs (AMD EPYC), summing to 26 min.", "The learned potential PET-OMat, relaxations of the shaken end members, with the choice of their supercell (80 atoms): 58 s on 4 vCPUs (AMD EPYC).", "icet and the learned potential PET-OMat, search for a special quasirandom structure, and its relaxation to start DFT from (80 atoms): 30 s on 4 vCPUs (Intel Xeon).", "HSE06 single point with band energies (80 atoms, 8 k-points, bands at 3 k-points, spin-polarised): 9.2 min on 32 vCPUs (AMD EPYC).", "Together these used 29 vCPU-hours.", "Its runs, timed or not, include those on its pure end members."]}}